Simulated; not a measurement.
{"formula": "MnNi2Ir", "space_group": "P4/mmm", "property": "electric field gradients and quadrupole couplings", "method": {"name": "r²SCAN", "program": "our DFT code", "known_error": "These runs use our DFT code's usual PAW data, as the ground state did."}, "notes": ["The gradients are for atoms at rest. Vzz is the tensor's principal value of largest size. A coupling is the size of eQVzz/h, for the isotope's tabulated quadrupole moment Q (Stone, IAEA, INDC(NDS)-0833, 2021).", "Spin–orbit coupling is left out, which can move the gradients at and beside Ir. In our tests it moved some heavy elements' by next to nothing, and Bi's in Bi₂Se₃ by over half.", "The gradients are those of the magnetic state, whose order, uneven filling of the orbitals or slight distortion can give a site a gradient or an asymmetry that the structure's symmetry forbids. Where it makes a site's atoms differ, the largest is given. An NQR line leaves out the hyperfine field of that order, which would split it.", "The remaining notes are on the crystal's structure and ground state.", "r²SCAN can give a metal moments that are too large, or that the real one lacks, and can choose the wrong order."], "caution": "Some of these results are doubtful; see the notes after them.", "structure": {"cell": {"a": 3.638, "c": 3.667}, "sites": [["Mn", "1a", 0, 0, 0], ["Ni", "2e", 0, 0.5, 0.5], ["Ir", "1c", 0.5, 0.5, 0]], "relaxed_in": "r²SCAN", "starting_structure": "a calculated one from the Alexandria database"}, "values": {"sites": {"Mn": {"Vzz_1e21_V_per_m2": 1.36, "asymmetry": 0.0, "isotope": "55Mn", "quadrupole_coupling_size_MHz": 10.8, "highest_NQR_line_MHz": 3.25}, "Ni": {"Vzz_1e21_V_per_m2": -1.74, "asymmetry": 0.02, "isotope": "61Ni", "quadrupole_coupling_size_MHz": 6.81, "highest_NQR_line_MHz": 3.4}, "Ir": {"Vzz_1e21_V_per_m2": -3.46, "asymmetry": 0.0, "Vzz_axis": "along c", "isotope": "191Ir", "quadrupole_coupling_size_MHz": 68.3, "highest_NQR_line_MHz": 34.2}}}, "ground_state": {"method": "r²SCAN", "program": "our DFT code", "energy_above_hull_meV_per_atom": 65, "magnetic_order": "ferromagnetic", "kind_of_order_is_decided_in_this_method": false}, "notes_on_the_results": {"notes": ["By Löwdin's projections in our DFT code, Ir's d orbitals hold 8.16 electrons, and dxy + dx²−y² − (dxz + dyz)/2 − dz² is −0.01, with z along the axis of Vzz. These counts move charge from anions to cations, so they compare only between sites with like neighbours, and to about 0.03 electron. A positive imbalance makes Vzz more positive, but uneven p orbitals, which aren't counted, often outweigh it.", "The gradient at Ir is less sure than the known error says.", "The gradient at Ni is less sure than the known error says. In our repeats of gradients over 0.3 × 10²¹ V/m² that passed our other checks, our DFT code's and VASP's sizes differed by over a quarter at 17 of 48 sites of Ni, against 4% of the sites of most other elements.", "At Mn and Ni, a coarser mesh of k-points may change the gradient by up to a quarter, or by 0.04 × 10²¹ V/m² where it is small.", "The remaining notes are on the crystal's structure and ground state.", "The magnetic order is undecided, since the lowest states are too close to rank with confidence."]}, "run_times": {"this_property": ["Our DFT code, r²SCAN single point with electric field gradients (4 atoms, 20,328 k-points, spin-polarised): 84 s on 16 vCPUs (Intel Xeon).", "Our DFT code, r²SCAN single point with electric field gradients on a coarser k-mesh as a check (4 atoms, 7,680 k-points, spin-polarised): 3.1 min on 4 vCPUs (Intel Xeon).", "Our DFT code, r²SCAN single point (4 atoms, 4,704 k-points, spin-polarised): 2.9 min on 4 vCPUs (Intel Xeon).", "Together these used 47 vCPU-minutes."]}}